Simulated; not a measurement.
{"formula": "Zn3In5", "space_group": "P-1", "property": "plasma frequency and Fermi velocity", "method": {"name": "r²SCAN", "program": "The DFT code and BoltzTraP2 26.3.1", "known_error": "In our tests on 28 metals, its plasma frequencies missed the measured ones by 13% in the median and were mostly too high, most of all in the magnets Fe and FeSn, at 1.7 and 2.6 times the measured."}, "notes": ["The sums over the Fermi surface are at 300 K, without spin–orbit coupling. The plasma frequency is Drude's, unscreened. All electrons are taken to have one mean free path λ, which isn't calculated. Correlations that make electrons heavier are left out."], "caution": "Some of these results are doubtful; see the notes after them.", "values": {"plasma_frequency_eV": 5.16, "rms_fermi_velocity_1e5_m_per_s": 8.06, "resistivity_times_mean_free_path_1e-16_ohm_m2": 16.1, "lowest_plasma_frequency_eV": 4.78, "highest_plasma_frequency_eV": 5.57, "resistivity_times_mean_free_path_along_best_axis_1e-16_ohm_m2": 14.1, "resistivity_times_mean_free_path_along_worst_axis_1e-16_ohm_m2": 18.3}, "structure": {"cell": {"a": 7.307, "b": 7.288, "c": 7.148, "alpha": 82.74, "beta": 77.68, "gamma": 79.93}, "sites": [["Zn", "2i", 0.1837, 0.5073, 0.2176], ["Zn", "2i", 0.3513, -0.0172, 0.946], ["Zn", "2i", 0.2259, 0.9148, 0.6662], ["In", "2i", -0.1385, 0.1212, 0.6845], ["In", "2i", -0.0279, 0.7486, 0.9711], ["In", "2i", 0.2087, 0.5285, 0.6078], ["In", "2i", 0.3849, 0.1814, 0.375], ["In", "2i", 0.4535, 0.3541, 0.8871]], "relaxed_in": "r²SCAN", "starting_structure": "a calculated one from the Alexandria database"}, "ground_state": {"method": "r²SCAN", "program": "dft", "energy_above_hull_meV_per_atom": 65, "magnetic_order": "none"}, "notes_on_the_results": {"notes": ["The plasma frequency is 5.57 eV at 14° from c, 5.09 at 3° from b and 4.78 at 9° from the normal to the bc plane, with a root mean square of 5.16. On their own k-mesh, these sums have 0.36 states per eV and atom at the Fermi level.", "The resistivity times λ is 14.1 × 10⁻¹⁶ Ω m² at 10° from c, 16.3 along b and 18.3 at 6° from the normal to the bc plane, with a harmonic mean of 16.1.", "A check of the slopes at some points suggests that the interpolation makes the plasma frequency about 4% too low.", "The remaining notes are on the crystal's structure and ground state.", "The crystal's relaxation moved far from the starting structure.", "Started from a learned potential's guess instead, DFT relaxes the crystal into another form, with space group P-1 and 22.43 Å³ per atom, which is 20 meV per atom lower, and which the energy above the hull doesn't count."]}, "run_times": {"this_property": ["r²SCAN single point with band energies, 21 runs (16 atoms, 140 k-points): from 24 s (bands at 106 k-points) to 3.6 min (bands at 1,961 k-points) on 16 vCPUs, summing to 31 min.", "BoltzTraP2, band interpolation and Boltzmann transport, 4 runs (16 atoms, 7 bands): from 4 s (106 irreducible k-points) to 27 s (2,432 irreducible k-points) on 4 vCPUs (Intel Xeon), summing to 44 s.", "BoltzTraP2, band interpolation and Boltzmann transport, 2 runs (16 atoms, 7 bands): 92 s (6,501 irreducible k-points) and 10 min (13,730 irreducible k-points) on 32 vCPUs.", "Together these used 14 vCPU-hours."]}}